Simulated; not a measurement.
{"formula": "La3ScS6", "space_group": "R-3", "property": "band gap under pressure", "method": {"name": "r²SCAN+rVV10, from cells of slightly less and more volume with the shape and atoms relaxed, at 0 K", "program": "dft", "known_error": "In our tests of r²SCAN on nine mostly stiff crystals without moments, the gap's dE/d ln V was on average 1.0 eV from the measured one and its dE/dP 7 meV per GPa, though a soft crystal's error per GPa can be many times that."}, "notes": ["The remaining notes are on the crystal's structure and ground state.", "The gap in r²SCAN+rVV10 is typically 20 to 30% too narrow, by our tests."], "caution": "Some of these results are doubtful; see the notes after them.", "values": {"gap_slope_with_pressure_meV_per_GPa": null, "gap_slope_with_log_volume_eV": null, "least_direct_gap_slope_with_log_volume_eV": null, "hydrostatic_bulk_modulus_GPa": 60.9}, "structure": {"cell": {"a": 11.841, "c": 13.521}, "sites": [["La", "18f", 0.0484, 0.2715, 0.1965], ["Sc", "3a", 0, 0, 0], ["Sc", "3b", 0, 0, 0.5], ["S", "18f", 0.0263, 0.1996, 0.3994], ["S", "18f", 0.0309, 0.1892, 0.8886]], "relaxed_in": "r²SCAN+rVV10", "starting_structure": "a calculated one from the Alexandria database"}, "ground_state": {"method": "r²SCAN+rVV10", "program": "dft", "energy_above_hull_meV_per_atom": 77, "band_gap_eV": 2.82, "magnetic_order": "none"}, "notes_on_the_results": {"notes": ["With 2% less and more volume (steps of 0.02 in ln V), and the shape and atoms relaxed, the pressure changes by +1.22 and −1.21 GPa, which is a bulk modulus of 60.9 GPa. Each 1% of volume changes a by 0.13% and c by 0.73%.", "The r²SCAN+rVV10 gap changes by −79 meV when squeezed and by +32 meV when stretched. Those make no single slope. The squeezed side alone gives a dE/d ln V of 3.93 eV and the stretched side 1.62, and neither counts as a result.", "The least direct gap changes by −60 meV when squeezed and by +40 meV when stretched. Those make no single slope. The squeezed side alone gives a dE/d ln V of 3.02 eV and the stretched side 1.99, and neither counts as a result.", "The remaining notes are on the crystal's structure and ground state.", "The crystal lies 77 meV per atom above another structure of this formula, one built by analogy with a form of Gd₃ScS₆, in space group Pnnm."]}, "run_times": {"this_property": ["r²SCAN+rVV10 relaxation in a fixed cell, 7 runs (20 atoms, 81 k-points): from 15 s (2 steps) to 23 s (4 steps) on 16 vCPUs (AMD EPYC), summing to 2.4 min.", "r²SCAN+rVV10 single point with band energies, 3 runs (20 atoms, 3×3×3 k-mesh): from 11 s (bands at 30 k-points) to 11 s (bands at 29 k-points) on 16 vCPUs (AMD EPYC), summing to 33 s.", "Together these used 47 vCPU-minutes."]}}